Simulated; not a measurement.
{"formula": "RbCaMnBr5", "space_group": "C2/c", "property": "altermagnetism and spin splitting", "method": {"name": "r²SCAN+U+rVV10 (U = 1.7 eV on Mn)", "program": "dft", "known_error": "Its classing of a given order agreed with a second analysis for all 137 antiferromagnets in our tests, so it is as sure as the calculated order and structure."}, "notes": ["These values belong to the calculated collinear order, which may well not be the real one, and another order would have others.", "In the calculated order, spins are opposed in all of the Mn–Mn pairs at 5.72 Å and in none at 6.90 Å. The real crystal's pattern can be another.", "The remaining notes are on the crystal's structure and ground state.", "In our tests on five chlorides and bromides, the gap in r²SCAN with a U was up to 1.5 eV too narrow.", "r²SCAN+U+rVV10 can choose the wrong magnetic order, or give one to a crystal that really has none."], "caution": "The crystal's structure or ground state is in some doubt; see the notes after the results.", "structure": {"cell": {"a": 9.366, "b": 12.659, "c": 10.177, "beta": 112.15}, "sites": [["Rb", "4e", 0, 0.3501, 0.25], ["Ca", "4a", 0, 0, 0], ["Mn", "4e", 0, 0.6838, 0.25], ["Br", "4e", 0, 0.0868, 0.25], ["Br", "8f", 0.1216, 0.2075, 0.6142], ["Br", "8f", 0.1821, 0.4303, 0.9465]], "relaxed_in": "r²SCAN+U+rVV10 (U = 1.7 eV on Mn)", "starting_structure": "a calculated one from the Alexandria database"}, "values": {"is_altermagnet": false, "largest_spin_moment_within_a_sphere_μB": 4.43}, "ground_state": {"method": "r²SCAN+U+rVV10", "program": "dft", "energy_above_hull_meV_per_atom": 54, "magnetic_order": "antiferromagnetic", "kind_of_order_is_decided_in_this_method": false}, "notes_on_the_results": {"notes": ["It isn't an altermagnet, since a translation takes one spin's atoms to the other's, which makes the two spins' bands the same at every k-point. None of the orders that were searched is one.", "The remaining notes are on the crystal's structure and ground state.", "The magnetic order is undecided, since the lowest states are too close to rank with confidence.", "The gap depends on the order: in r²SCAN+U+rVV10 and on the same k-points, another state, with a net moment of 5.0 μB per formula unit, has a gap that is 0.26 eV narrower."]}}